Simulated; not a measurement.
{"formula": "BaMg2P2", "space_group": "I4/mmm", "property": "surface energy and band edges", "of": {"face": "(1 0 1)", "termination": "P, with Mg at 0.44 Å beneath it as cut"}, "method": {"name": "r²SCAN on a slab, with HSE06 for the band edges that are marked so", "program": "dft", "known_error": "In our tests on ten faces, ionisation energies were on average 0.4 eV off in HSE06 and 0.8 in r²SCAN, and up to 1.1 and 1.7 too low (MgO), and seven faces' affinities 0.3 and 0.4 eV off on average, and up to 0.9 and 1.2; the surface energy is untested."}, "notes": ["The cut breaks 13.4 Ba–P (3.54 Å) and 6.7 Mg–P (2.58 Å) bonds per nm², for the two new faces together.", "The slab is bare and stoichiometric. A learned potential (PET-OMat) chose its cut and starting positions, from which r²SCAN relaxed it, with its middle held. A reconstruction may have been missed."], "caution": "Some of these results are doubtful; see the notes after them.", "structure": {"cell": {"a": 4.238, "c": 13.441}, "sites": [["Ba", "2a", 0, 0, 0], ["Mg", "4d", 0, 0.5, 0.25], ["P", "4e", 0, 0, 0.3596]], "relaxed_in": "r²SCAN", "starting_structure": "a calculated one from the Alexandria database", "slab": {"atoms": 30, "thickness_A": 24.2, "surface_cell": {"a": 4.24, "b": 7.36, "gamma": 106.7}}}, "values": {"surface_energy_J_per_m2": 0.8, "ionisation_energy_eV": 5.02, "electron_affinity_eV": 3.96, "ionisation_energy_hse06_eV": 5.22, "electron_affinity_hse06_eV": 3.91, "gap_at_face_eV": 1.06, "tensile_surface_stress_averaged_over_directions_N_per_m": 0.3, "outer_atoms_move_out_from_slab_middle_A": {"P": -0.08}}, "ground_state": {"method": "r²SCAN", "program": "dft", "energy_above_hull_meV_per_atom": 31, "magnetic_order": "none"}, "notes_on_the_results": {"notes": ["Another cut of this face, which the learned potential puts about as low or lower, wasn't calculated to the end or failed a check.", "The remaining notes are on the crystal's structure and ground state.", "The crystal lies 31 meV per atom above another structure of this formula, one from the Materials Project in space group P-3m1.", "At its size, the gap in r²SCAN is typically 20 to 40% too narrow, by our tests, and can be under half the real one."]}, "run_times": {"this_property": ["The learned potential PET-OMat, first guess at the structure, which DFT may not use (5 atoms): 16 s on 4 vCPUs (AMD EPYC).", "The learned potential PET-OMat, screening and relaxations of candidate slabs, 3 runs (at most 128 atoms): from 22 s (1 face) to 2.4 min (12 faces) on 16 vCPUs, summing to 3.5 min.", "r²SCAN relaxation in a fixed cell, 7 runs (cell with vacuum): from 6 s (30 atoms, 9 k-points, 4 steps) to 22 s (60 atoms, 6 k-points, 5 steps) on 16 vCPUs, summing to 97 s.", "r²SCAN relaxation in a fixed cell (20 atoms, 9 k-points, cell with vacuum, 5 steps): 12 s on 4 vCPUs (AMD EPYC).", "r²SCAN single point, 11 runs: from 5 s (5 atoms, 120 k-points) to 26 s (30 atoms, 16 k-points, cell with vacuum) on 4 vCPUs (AMD EPYC), summing to 2.1 min.", "r²SCAN single point, 4 runs (cell with vacuum): from 8 s (30 atoms, 15 k-points) to 16 s (60 atoms, 9 k-points) on 16 vCPUs (AMD EPYC), summing to 43 s.", "r²SCAN single point with band energies, 4 runs (cell with vacuum): from 18 s (30 atoms, 16 k-points, bands at 28 k-points) to 43 s (35 atoms, 15 k-points, bands at 24 k-points) on 16 vCPUs, summing to 2.0 min.", "r²SCAN single point with band energies, 2 runs (5 atoms, bands at 1 k-point): 3 s (75 k-points) and 4 s (147 k-points) on 4 vCPUs (AMD EPYC).", "HSE06 single point with band energies (5 atoms, 147 k-points, bands at 4 k-points): 12 s on 16 vCPUs (AMD EPYC).", "HSE06 single point, 3 runs (9 k-points, cell with vacuum): from 20 s (25 atoms) to 78 s (20 atoms) on 16 vCPUs, summing to 2.2 min.", "Together these used 2.9 vCPU-hours.", "These runs were for 4 cuts of its faces together."]}}